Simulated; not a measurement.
{"series": "Loss of a proton from M(III) with 1 × catecholate, at a net charge of 0", "what_changes": "the element M", "about": "These values are gathered from the members' own records, and the series may have further members that aren't given here. A pair of members is compared in the methods that have both. The methods disagree on it if two put it in opposite orders, each by more than any stated margin, and it's otherwise too close to tell if one is within that margin. Signs are counted likewise. A percentage is null where the mean size is within the margin. Agreement between methods doesn't show that they're right.", "quantities": [{"quantity": "pKa, with 12 outer waters", "methods_and_checks": ["Single points in def2-TZVPD and SMD water, with any CCSD(T) in a local approximation (DLPNO) and near its basis limit, on B3LYP-D4's structures and vibrations of the lowest forms that a learned potential proposed, at 25 °C. Any CCSD(T) has ωB97M-V's outer waters. All methods share their arrangements, which scatter by about 6 kJ/mol a solute, so small differences between members may be chance. Against 183 pKa values of complexes and oxoacids that were measured, or follow from measured constants, ωB97M-V's values with 12 outer waters were 1.6 powers of ten off on average (26% of their mean size), with a mean error of −0.3. The other methods' average misses were: PBE0-D3(BJ) 2.2, r²SCAN-D4 2.6, CCSD(T) 2.1 (on 81). Between like-charged cases that differ only in the ion or the ligand, the 1548 changes were off by 55% of their measured mean size, and 90% of the 1221 of a power of ten or more had the right sign. Within one oxidation state, the 563 changes were off by 80% of their measured mean size, and 85% of the 362 of a power of ten or more had the right sign. The check of ωB97M-V, whose marks were 2 powers of ten, 50% and 85%, was missed. "], "members": [{"member": "B", "note": "[B(C₆H₅O₂)(OH)₂] ⇌ [B(C₆H₄O₂)(OH)₂]⁻ + H⁺.", "ωB97M-V": 1.2, "PBE0-D3(BJ)": 0.0, "r²SCAN-D4": -0.9, "CCSD(T)": 1.5}, {"member": "As", "note": "[As(C₆H₄O₂)(OH)] ⇌ [AsO(C₆H₄O₂)]⁻ + H⁺.", "ωB97M-V": 6.2, "PBE0-D3(BJ)": 4.7, "r²SCAN-D4": 3.6, "CCSD(T)": 5.1}, {"member": "Sb", "note": "[Sb(C₆H₄O₂)(OH)(H₂O)] ⇌ [Sb(C₆H₄O₂)(OH)₂]⁻ + H⁺.", "ωB97M-V": 6.2, "PBE0-D3(BJ)": 4.6, "r²SCAN-D4": 4.2, "CCSD(T)": 6.9}], "agreement": {"margin": 0.5, "all methods": {"on_each_member's_sign": {"agree": 2, "disagree": 1}, "on_each_pair's_order": {"agree": 2, "disagree": 0, "too_close_to_tell": 1}}, "PBE0-D3(BJ) against ωB97M-V": {"on_each_member's_sign": {"agree": 2, "disagree": 0, "too_close_to_tell": 1}, "on_each_pair's_order": {"agree": 2, "disagree": 0, "too_close_to_tell": 1}, "mean_difference": -1.43, "mean_absolute_difference_as_percent_of_the_mean_size": 31.6, "mean_absolute_difference_in_changes_between_members_as_percent_of_their_mean_size": 8.0}, "r²SCAN-D4 against ωB97M-V": {"on_each_member's_sign": {"agree": 2, "disagree": 1}, "on_each_pair's_order": {"agree": 2, "disagree": 0, "too_close_to_tell": 1}, "mean_difference": -2.23, "mean_absolute_difference_as_percent_of_the_mean_size": 49.3, "mean_absolute_difference_in_changes_between_members_as_percent_of_their_mean_size": 12.0}, "CCSD(T) against ωB97M-V": {"on_each_member's_sign": {"agree": 3, "disagree": 0}, "on_each_pair's_order": {"agree": 2, "disagree": 0, "too_close_to_tell": 1}, "mean_difference": -0.0333, "mean_absolute_difference_as_percent_of_the_mean_size": 15.4, "mean_absolute_difference_in_changes_between_members_as_percent_of_their_mean_size": 36.0}}}, {"quantity": "pKa, with no outer waters", "methods_and_checks": ["Single points in def2-TZVPD and SMD water, with any CCSD(T) in a local approximation (DLPNO) and near its basis limit, on B3LYP-D4's structures and vibrations of the lowest forms that a learned potential proposed, at 25 °C. Each species' form was chosen by ωB97M-V, allowing for outer waters, and so needn't be its lowest without them, or in another method. Against 184 pKa values of complexes and oxoacids that were measured, or follow from measured constants, ωB97M-V's values with no outer waters were 3.7 powers of ten off on average (61% of their mean size), with a mean error of −1.6. The other methods' average misses were: PBE0-D3(BJ) 3.7, r²SCAN-D4 3.6, LC-ωPBE-D3(BJ) 3.8, CCSD(T) 4.3 (on 98). Between like-charged cases that differ only in the ion or the ligand, the 1583 changes were off by 91% of their measured mean size, and 87% of the 1256 of a power of ten or more had the right sign. Within one oxidation state, the 564 changes were off by 118% of their measured mean size, and 85% of the 363 of a power of ten or more had the right sign. The check of ωB97M-V, whose marks were 2 powers of ten, 50% and 85%, was missed. "], "members": [{"member": "B", "note": "[B(C₆H₅O₂)(OH)₂] ⇌ [B(C₆H₄O₂)(OH)₂]⁻ + H⁺.", "ωB97M-V": 1.4, "PBE0-D3(BJ)": 3.3, "r²SCAN-D4": 2.4, "LC-ωPBE-D3(BJ)": 3.0, "CCSD(T)": 3.4}, {"member": "As", "note": "[As(C₆H₄O₂)(OH)] ⇌ [AsO(C₆H₄O₂)]⁻ + H⁺.", "ωB97M-V": 10.3, "PBE0-D3(BJ)": 12.0, "r²SCAN-D4": 10.2, "LC-ωPBE-D3(BJ)": 12.7, "CCSD(T)": 10.9}, {"member": "Sb", "note": "[Sb(C₆H₄O₂)(OH)(H₂O)] ⇌ [Sb(C₆H₄O₂)(OH)₂]⁻ + H⁺.", "ωB97M-V": 6.7, "PBE0-D3(BJ)": 8.9, "r²SCAN-D4": 7.2, "LC-ωPBE-D3(BJ)": 9.3, "CCSD(T)": 9.0}], "agreement": {"margin": 0.5, "all methods": {"on_each_member's_sign": {"agree": 3, "disagree": 0}, "on_each_pair's_order": {"agree": 3, "disagree": 0}}, "PBE0-D3(BJ) against ωB97M-V": {"on_each_member's_sign": {"agree": 3, "disagree": 0}, "on_each_pair's_order": {"agree": 3, "disagree": 0}, "mean_difference": 1.93, "mean_absolute_difference_as_percent_of_the_mean_size": 31.5, "mean_absolute_difference_in_changes_between_members_as_percent_of_their_mean_size": 5.6}, "r²SCAN-D4 against ωB97M-V": {"on_each_member's_sign": {"agree": 3, "disagree": 0}, "on_each_pair's_order": {"agree": 3, "disagree": 0}, "mean_difference": 0.467, "mean_absolute_difference_as_percent_of_the_mean_size": 8.7, "mean_absolute_difference_in_changes_between_members_as_percent_of_their_mean_size": 12.4}, "LC-ωPBE-D3(BJ) against ωB97M-V": {"on_each_member's_sign": {"agree": 3, "disagree": 0}, "on_each_pair's_order": {"agree": 3, "disagree": 0}, "mean_difference": 2.2, "mean_absolute_difference_as_percent_of_the_mean_size": 35.9, "mean_absolute_difference_in_changes_between_members_as_percent_of_their_mean_size": 11.2}, "CCSD(T) against ωB97M-V": {"on_each_member's_sign": {"agree": 3, "disagree": 0}, "on_each_pair's_order": {"agree": 3, "disagree": 0}, "mean_difference": 1.63, "mean_absolute_difference_as_percent_of_the_mean_size": 26.6, "mean_absolute_difference_in_changes_between_members_as_percent_of_their_mean_size": 19.1}}}]}